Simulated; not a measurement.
{"formula": "ScCr6P4", "space_group": "P-6m2", "property": "relaxed structure and formation energy", "method": {"name": "r²SCAN", "program": "dft", "known_error": "On magnetic metals in our tests, it missed measured formation enthalpies by 0.08 eV per atom and volumes by 2% on average. Its competing phases and elements may have used any of our builds. Put on one zero, their energies agreed within 0.13 meV per atom in nine of ten, but about one magnetic run in fifty ended in another state."}, "notes": ["A learned potential took the relaxation's first steps, and DFT finished it. No distortion of lower symmetry was looked for, except any that an order of spins or orbitals brings, so the crystal may be unstable against one.", "The hull is built from a list of measured and predicted phases of these elements, in the same method. Most of those were relaxed by a learned potential and then loosely by DFT, which in a few left the potential's cell as it was.", "In our tests the cohesive energies of 22 transition metals missed by 0.4 eV per atom on average, and a compound carries its elements' errors in proportion.", "The states at the Fermi level are averaged over about 0.1 eV.", "A label such as Cr1 counts that element's sites, in the structure's order.", "Our list of phases has no other structure of this formula, so none was compared.", "r²SCAN puts the magnetic metals Cr, Fe and Co too low in energy beside many of their compounds, so one that has been made can seem unstable, most of all where that element is among its competing phases. In our tests, the formation energies of CoSb, Co₂P, Zr₂Co, HfCo₂, FeGe, FeSi and Cr₃Si lay about 0.1 to 0.2 eV per atom above measured ones, but those of Pt's alloys with Cr or Fe (CrPt₃, FePt, FePt₃ and Fe₃Pt) lay about as far below.", "r²SCAN can give a metal moments that are too large, or that the real one lacks, and can choose the wrong order.", "r²SCAN's large moments on Cr made several metals' volumes over 5% too large in our tests."], "caution": "Some of these results are doubtful; see the notes after them.", "values": {"formation_energy_eV_per_atom": -0.618, "energy_above_hull_meV_per_atom": 21, "cohesive_energy_eV_per_atom": 4.12, "band_gap_eV": 0.0, "states_at_fermi_level_per_eV_per_atom": 0.32, "unenhanced_sommerfeld_coefficient_mJ_per_K2_per_mol_of_atoms": 0.75, "density_g_per_cm3": 5.24, "volume_Å3_per_atom": 13.85, "magnetic_order": "antiferromagnetic", "kind_of_order_is_decided_in_this_method": true, "net_moment_μB_per_formula_unit": 0.0, "dimensions_of_bonding": 3, "is_polar": false, "nearest_neighbours_Å": {"Cr–P": 2.35, "Sc–P": 2.77}, "neighbours": {"Sc": "6 P at 2.77 Å, 6 Cr at 3.08 Å and 2 Sc at 3.54 Å [ScP₆ trigonal prism]", "Cr1": "5 P at 2.51 Å and 6 Cr (2 at 2.71 and 4 at 2.82 Å)", "Cr2": "4 P at 2.35 Å, 6 Cr (2 at 2.69 and 4 at 2.82 Å) and 2 Sc at 3.08 Å [CrP₄ tetrahedron, angles 97 to 114°]", "P1": "9 Cr (6 at 2.35 and 3 at 2.51 Å)", "P2": "6 Cr (2 at 2.35 and 4 at 2.51 Å) and 2 Sc at 2.77 Å"}, "lowest_mixture_of_other_formulas": [{"formula": "Cr2P", "space_group": "P-62m", "share_of_atoms": 0.818, "formation_energy_eV_per_atom": -0.406, "structure_is_from": "the Materials Project"}, {"formula": "ScP", "space_group": "Fm-3m", "share_of_atoms": 0.182, "formation_energy_eV_per_atom": -1.693, "structure_is_from": "the Materials Project"}], "energy_above_that_mixture_meV_per_atom": 21}, "structure": {"cell": {"a": 7.053, "c": 3.536}, "sites": [["Sc", "1a", 0, 0, 0], ["Cr", "3j", 0.5388, 0.4612, 0], ["Cr", "3k", 0.2061, 0.7939, 0.5], ["P", "1c", "1/3", "2/3", 0], ["P", "3k", 0.8251, 0.1749, 0.5]], "relaxed_in": "r²SCAN", "before_relaxation": {"source": "a guess, made by putting other elements into a structure that a learned potential had relaxed, and scaling its cell", "space_group": "P-6m2", "cell": {"a": 7.091, "c": 3.168}, "sites": [["Sc", "1a", 0, 0, 0], ["Cr", "3j", 0.5369, 0.4631, 0], ["Cr", "3k", 0.2017, 0.7983, 0.5], ["P", "1c", "1/3", "2/3", 0], ["P", "3k", 0.8194, 0.1806, 0.5]]}}, "notes_on_the_results": {"notes": ["Through its 6 P, Sc shares faces with 2 Sc, edges with 12 Cr, and corners with 12 Cr. Through its 5 P, Cr1 shares edges with 2 Sc and 8 Cr, and corners with 4 Sc and 12 Cr (Cr–P–Cr 120 to 132°). Through its 4 P, Cr2 shares edges with 2 Sc and 6 Cr, and corners with 14 Cr (Cr–P–Cr 97 to 141°).", "The formation energy is relative to hcp Sc (ferromagnetic in r²SCAN, unlike the real metal; the moments lower that metal by about 40 meV per Sc atom), antiferromagnetic bcc Cr and black P (measured enthalpies usually start from red P or else from white P, which lies higher).", "A non-collinear magnetic order, of which none was calculated, is likely to be lower.", "In its magnetic order, a distortion strains the crystal by up to 0.4% and shifts atoms by up to 0.08 Å, which is averaged out in the structure that is given."]}, "run_times": {"relaxation_and_ground_state": ["The learned potential PET-OMat, first guess at the structure, which DFT may not use (11 atoms): 13 s on 4 vCPUs (AMD EPYC).", "r²SCAN single point, 16 runs (11 atoms): from 12 s (396 k-points, light settings) to 39 s (686 k-points, spin-polarised) on 4 vCPUs (AMD EPYC), summing to 6.5 min.", "r²SCAN single point, 30 runs (spin-polarised): from 12 s (11 atoms, 396 k-points, light settings) to 53 s (22 atoms, 336 k-points) on 16 vCPUs (AMD EPYC), summing to 13 min.", "r²SCAN relaxation, 8 runs (spin-polarised): from 17 s (11 atoms, 297 k-points, 4 steps) to 45 s (22 atoms, 162 k-points, 11 steps) on 16 vCPUs (AMD EPYC), summing to 4.0 min.", "r²SCAN single point with band energies (22 atoms, 336 k-points, bands at 150 k-points, spin-polarised): 97 s on 16 vCPUs (AMD EPYC).", "Together these used 5.3 vCPU-hours."]}}